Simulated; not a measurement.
{"formula": "AlPS4", "space_group": "I222", "property": "electronic permittivity and Born charges", "method": {"name": "HSE06 perturbation theory, with the ions held, on the structure from r²SCAN+rVV10", "program": "dft", "known_error": "In our tests of HSE06 on 19 crystals without moments, the electronic permittivity was typically 2% from the measured one, and at worst 35% too low."}, "notes": ["The indices and the reflectance, at normal incidence, hold well below the gap and above the vibrations, and the polarisability is by Clausius and Mossotti's relation. A single permittivity is a mean over directions, and the single index and the reflectance follow from the mean electronic permittivity. The principal indices are listed lowest first, and the birefringence is their spread.", "Tensors have x along a and y in the plane of a and b, and a Born tensor is that of the atom at its site's listed position, with a row for each direction of the field.", "The structure's stability wasn't tested in HSE06.", "The remaining notes are on the crystal's structure and ground state.", "The gap in r²SCAN+rVV10 is typically 20 to 30% too narrow, by our tests."], "values": {"electronic_permittivity": 3.89, "refractive_index": 1.97, "principal_refractive_indices": [1.844, 1.91, 2.151], "birefringence": 0.308, "reflectance_below_the_gap": 0.107, "electronic_polarisability_Å3_per_formula_unit": 17.2, "electronic_permittivity_tensor": [[4.63, 0, 0], [0, 3.4, 0], [0, 0, 3.65]], "born_charges_e": [{"site": "Al", "mean": 2.24, "tensor": [[3.94, 0, 0], [0, 1.28, 0], [0, 0, 1.51]]}, {"site": "P", "mean": 2.44, "tensor": [[3.83, 0, 0], [0, 1.68, 0], [0, 0, 1.81]]}, {"site": "S", "mean": -1.17, "tensor": [[-1.94, 0.15, 0.09], [0.09, -0.74, -0.28], [0.09, -0.35, -0.83]]}]}, "structure": {"cell": {"a": 5.652, "b": 5.681, "c": 9.124}, "sites": [["Al", "2a", 0, 0, 0], ["P", "2b", 0.5, 0, 0], ["S", "8k", 0.2233, 0.2941, 0.3765]], "relaxed_in": "r²SCAN+rVV10", "starting_structure": "a calculated one from the Materials Project"}, "ground_state": {"method": "r²SCAN+rVV10", "program": "dft", "energy_above_hull_meV_per_atom": 10, "magnetic_order": "none"}, "notes_on_the_results": {"notes": ["The remaining notes are on the crystal's structure and ground state.", "The crystal lies 10 meV per atom above another structure of this formula, one built by analogy with a form of GaPS₄, in space group P2_1/c."]}, "run_times": {"this_property": ["HSE06 single point (6 atoms, 32 k-points): 8 s on 16 vCPUs (AMD EPYC).", "HSE06 DFPT permittivity and Born charges with their ground state (6 atoms, 32 k-points, further k-points of its own for the field's response): 22 s on 16 vCPUs (AMD EPYC).", "Together these used 8.0 vCPU-minutes."]}}